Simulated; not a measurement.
{"formula": "CrB2", "space_group": "P6/mmm", "property": "relaxed structure and formation energy", "method": {"name": "r²SCAN", "program": "dft", "known_error": "On magnetic metals in our tests, it missed measured formation enthalpies by 0.08 eV per atom and volumes by 2% on average."}, "notes": ["A learned potential took the relaxation's first steps, and DFT finished it. No distortion of lower symmetry was looked for, except any that an order of spins or orbitals brings, so the crystal may be unstable against one.", "The hull is built from a list of measured and predicted phases of these elements, in the same method. Most of those were relaxed by a learned potential and then loosely by DFT, which in a few left the potential's cell as it was.", "In our tests the cohesive energies of 22 transition metals missed by 0.4 eV per atom on average, and a compound carries its elements' errors in proportion.", "The states at the Fermi level are averaged over about 0.1 eV.", "r²SCAN puts the magnetic metals Cr, Fe and Co too low in energy beside many of their compounds, so one that has been made can seem unstable, most of all where that element is among its competing phases. In our tests, the formation energies of CoSb, Co₂P, Zr₂Co, HfCo₂, FeGe, FeSi and Cr₃Si lay about 0.1 to 0.2 eV per atom above measured ones, but those of Pt's alloys with Cr or Fe (CrPt₃, FePt, FePt₃ and Fe₃Pt) lay about as far below.", "A non-collinear magnetic order, of which none was calculated, may be lower.", "r²SCAN can give a metal moments that are too large, or that the real one lacks, and can choose the wrong order."], "caution": "Some of these results are doubtful; see the notes after them.", "structure": {"cell": {"a": 2.964, "c": 3.082}, "sites": [["Cr", "1a", 0, 0, 0], ["B", "2d", "1/3", "2/3", 0.5]], "relaxed_in": "r²SCAN", "before_relaxation": {"source": "a measured one from the Crystallography Open Database", "space_group": "P6/mmm", "cell": {"a": 2.97, "c": 3.07}, "sites": [["Cr", "1a", 0, 0, 0], ["B", "2d", "1/3", "2/3", 0.5]]}}, "values": {"formation_energy_eV_per_atom": -0.351, "energy_above_hull_meV_per_atom": 0, "cohesive_energy_eV_per_atom": 5.64, "band_gap_eV": 0.0, "states_at_fermi_level_per_eV_per_atom": 0.37, "unenhanced_sommerfeld_coefficient_mJ_per_K2_per_mol_of_atoms": 0.86, "density_g_per_cm3": 5.21, "volume_Å3_per_atom": 7.82, "magnetic_order": "antiferromagnetic", "kind_of_order_is_decided_in_this_method": true, "net_moment_μB_per_formula_unit": 0.0, "dimensions_of_bonding": 3, "is_polar": false, "nearest_neighbours_Å": {"B–B": 1.71, "Cr–B": 2.3}, "neighbours": {"Cr": "12 B at 2.30 Å and 6 Cr at 2.96 Å", "B": "3 B at 1.71 Å and 6 Cr at 2.30 Å"}, "lowest_mixture_of_other_formulas": [{"formula": "CrB4", "space_group": "Pnnm", "share_of_atoms": 0.556, "formation_energy_eV_per_atom": -0.271, "structure_is_from": "the Materials Project"}, {"formula": "CrB", "space_group": "I4_1/amd", "share_of_atoms": 0.444, "formation_energy_eV_per_atom": -0.424, "structure_is_from": "the Materials Project"}], "energy_above_that_mixture_meV_per_atom": -12}, "measured": ["Measured at an unlisted temperature: a = 2.970 Å and c = 3.070 Å (Post et al., Acta Metallurgica, 1954; COD 1510641). The relaxed volume is the same.", "The measured enthalpy of formation is −0.412 eV per atom, at 298 K, by solute-solvent drop calorimetry, taken here to be of the form with space group P6/mmm (quoted by Colinet and Tedenac, Crystals, 2015).", "The measured magnetic order is antiferromagnetic, in a cycloidal pattern, by neutron scattering, at low temperature (quoted by Bauer et al., arXiv:1412.1629, 2014).", "The measured ordered moment of its Cr atoms is 0.5 μB, in a cycloidal order, by neutron scattering, on a very thin sample (quoted by Bauer et al., arXiv:1412.1629, 2014).", "The measured Néel temperature is 88.5 K, from the heat capacity, on a single crystal (Bauer et al., arXiv:1412.1629, 2014).", "The measured bulk modulus is 240.2 GPa, at 300 K, from the elastic constants, on a single crystal (Okamoto et al., Acta Materialia, 2010).", "The measured isotropic shear modulus is 175 GPa, at 300 K, from the elastic constants, on a single crystal (Okamoto et al., Acta Materialia, 2010). In a magnet, the spins and their domains can soften a measured modulus.", "The measured isotropic Young's modulus is 422.5 GPa, at 300 K, from the elastic constants, on a single crystal (Okamoto et al., Acta Materialia, 2010). In a magnet, the spins and their domains can soften a measured modulus.", "The measured isotropic Poisson's ratio is 0.206, at 300 K, from the elastic constants, on a single crystal (Okamoto et al., Acta Materialia, 2010).", "The measured hardness is 16 GPa, an asymptotic Vickers hardness, by indentation, on a polycrystal (Wang et al., Journal of Superhard Materials, 2014).", "Another published value of the hardness is 20.6 GPa, a Vickers hardness, under 0.49 N (quoted by Akopov, thesis, 2018).", "The measured melting point is about 2470 K (quoted by Bauer et al., arXiv:2111.09764, 2021).", "The measured linear thermal expansion is 8.81 × 10⁻⁶/K, along c, a mean, the value being 2.9 at room temperature, from 300 to 1,073 K, by push-rod dilatometry, on a single crystal (Okamoto et al., Acta Materialia, 2010). Expansion usually quickens as a crystal warms, so a value that takes in higher temperatures tends to lie above the one at 300 K.", "The measured Sommerfeld coefficient is 13 mJ/K² per mole of formula units, at a low temperature, from the heat capacity, on a single crystal (Bauer et al., arXiv:1412.1629, 2014).", "The measured quadrupole coupling of its B atoms is 0.57 MHz, for ¹¹B, at room temperature, by nuclear magnetic resonance, on a powder (Bastow et al., Solid State Nuclear Magnetic Resonance, 2026).", "The measured elastic constants are C₁₁ = 583.7 GPa, C₁₂ = 117.3 GPa, C₁₃ = 119.7 GPa, C₃₃ = 343.3 GPa, C₄₄ = 143.1 GPa and C₆₆ = 233.2 GPa, at 300 K, by rectangular parallelepiped resonance, on a single crystal (Okamoto et al., Acta Materialia, 2010). In a magnet, the spins and their domains can soften a measured modulus.", "A measured enthalpy of formation is usually for about 298 K, and from the elements in their standard states. It includes zero-point motion and the heat that the compound and its elements take up from 0 K, which a calculated formation energy leaves out.", "A real order can be non-collinear, or repeat over a longer distance than any of the few arrangements that are calculated.", "An ordered moment that is measured by neutrons includes the orbital part, and in an antiferromagnet is lowered by zero-point fluctuations of the spins, while a calculated one is the spin within a sphere.", "Measured: Sommerfeld coefficient 4.33 mJ/(K² mol of atoms) (at a low temperature, from the heat capacity, on a single crystal).", "Measured: Sommerfeld coefficient 4.53 mJ/(K²·mol of atoms).", "Measured: density 5.22 g/cm³ (pycnometry).", "Measured: density 5.16 g/cm³ (AlB2 type, X-ray density).", "Measured: density 5.2 g/cm³ (ceramic, bulk density).", "Measured: formation enthalpy -130 kJ/mol (298 K).", "Measured: formation enthalpy -30 kcal/mol (298 K).", "Measured: formation enthalpy -31 kcal/mol (C32, hexagonal).", "Measured: volume 7.82 Å³/atom (diffraction)."], "notes_on_the_results": {"notes": ["The formation energy is relative to antiferromagnetic bcc Cr and α-rhombohedral B.", "Another structure of this formula, one built by analogy with a form of WB₂, in space group P6_3/mmc, lies 11 meV per atom above the crystal.", "The relaxed crystal is itself among the listed phases, one from the Materials Project, and the Materials Project or the COD lists a sample in its space group.", "In its magnetic order, a distortion strains the crystal by up to 0.5%, which is averaged out in the structure that is given."]}, "run_times": {"relaxation_and_ground_state": ["r²SCAN single point, 20 runs: from 2 s (3 atoms, 8×8×8 k-mesh, spin-polarised) to 34 s (6 atoms, 1,848 k-points, spin-polarised) on 4 vCPUs, summing to 4.8 min.", "r²SCAN single point, 3 runs (12 atoms, spin-polarised, light settings): from 13 s (624 k-points) to 20 s (768 k-points) on 16 vCPUs (AMD EPYC), summing to 52 s.", "r²SCAN relaxation (3 atoms, 1,911 k-points, spin-polarised, 8 steps): 26 s on 4 vCPUs (Intel Xeon).", "r²SCAN relaxation, 3 runs (spin-polarised): from 18 s (6 atoms, 800 k-points, 5 steps) to 32 s (6 atoms, 792 k-points, 7 steps) on 16 vCPUs, summing to 77 s.", "r²SCAN single point with band energies (6 atoms, 1,848 k-points, bands at 670 k-points, spin-polarised): 20 s on 16 vCPUs (AMD EPYC).", "Together these used 60 vCPU-minutes."]}}